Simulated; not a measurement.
{"formula": "NaAg2RhCl8", "space_group": "P-1", "property": "Bader charges", "method": {"name": "r²SCAN+rVV10, with Bader's analysis of the density", "program": "our DFT code", "known_error": "In our tests on over 100 crystals, our DFT code's and VASP's mean charges of an element differed by 0.01 e in the median, and by about 0.3 e at most, in perchlorates, where our DFT code's match a calculation with all the electrons."}, "notes": ["Sites are numbered by element in the order of the structure's list, and are given only where an element's atoms differ by 0.05 e or more.", "A Bader charge is not an oxidation state: in a salt it's usually smaller, and in an alloy it also counts how the atoms share the space.", "Our own script averages the atoms' charges, and gives any maximum of the density on a bond between two like atoms of a non-metal or metalloid to those atoms.", "The remaining notes are on the crystal's structure and ground state.", "Without a U, the gap in r²SCAN+rVV10 of a compound with moments on an open d shell can be several times too narrow.", "r²SCAN+rVV10 can choose the wrong magnetic order, or give one to a crystal that really has none."], "structure": {"cell": {"a": 5.915, "b": 6.359, "c": 7.751, "alpha": 92.56, "beta": 93.21, "gamma": 108.54}, "sites": [["Na", "1a", 0, 0, 0], ["Ag", "2i", 0.0025, 0.4885, 0.7516], ["Rh", "1b", 0, 0, 0.5], ["Cl", "2i", 0.2255, 0.2388, 0.306], ["Cl", "2i", 0.2467, 0.224, 0.7318], ["Cl", "2i", 0.2467, 0.7776, 0.4799], ["Cl", "2i", 0.2714, 0.7251, 0.9786]], "relaxed_in": "r²SCAN+rVV10", "starting_structure": "a calculated one from the Alexandria database"}, "values": {"mean_charges_e": {"Na": 0.88, "Ag": 0.82, "Rh": 1.03, "Cl": -0.44}, "charges_of_unlike_sites_e": {"Cl1": -0.43, "Cl2": -0.43, "Cl3": -0.38, "Cl4": -0.53}, "mean_basin_volumes_Å3": {"Na": 9.1, "Ag": 17.1, "Rh": 13.1, "Cl": 27.4}}, "ground_state": {"method": "r²SCAN+rVV10", "program": "our DFT code", "energy_above_hull_meV_per_atom": 18, "magnetic_order": "antiferromagnetic"}, "run_times": {"this_property": ["Our DFT code, r²SCAN+rVV10 single point with Bader charges (12 atoms, 168 k-points, spin-polarised): 80 s on 16 vCPUs (Intel Xeon)."]}}